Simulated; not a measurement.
{"formula": "K2PbTe3O12", "space_group": "R-3m", "property": "spin–orbit splittings at the band edges", "method": {"name": "r²SCAN with spin–orbit coupling", "program": "dft", "known_error": "In our tests on 11 semiconductors with no atom heavier than tellurium, r²SCAN's split-off energies were typically 5% under the measured ones (in Carrier and Wei, arXiv:cond-mat/0403409), while its gaps are usually too narrow, and its spin splittings have had only one test against measurement (Sakano et al., arXiv:1205.3005)."}, "notes": ["The bands, and so the gap, were made self-consistent with spin–orbit coupling, with no atom moved.", "The crystal has an inversion, which with time reversal keeps every level twofold, so no band's spins are split.", "Coordinates of k are in the reciprocal axes of the conventional cell.", "The remaining notes are on the crystal's structure and ground state.", "The gap in r²SCAN is typically 20 to 30% too narrow, by our tests."], "values": {"r²SCAN_gap_without_the_coupling_eV": 1.42, "r²SCAN_gap_with_the_coupling_eV": 1.44, "valence_top_at": "near k = (0.25, 0, 1.17)", "conduction_bottom_at": "Γ", "valence_spin_splitting_meV": 0, "valence_spin_splitting_coefficient_α_eV_Å": 0, "conduction_spin_splitting_meV": 0, "conduction_spin_splitting_coefficient_α_eV_Å": 0}, "structure": {"cell": {"a": 7.268, "c": 17.802}, "sites": [["K", "6c", 0, 0, 0.3753], ["Pb", "3a", 0, 0, 0], ["Te", "9d", 0.5, 0, 0.5], ["O", "18h", 0.1317, 0.8683, 0.1817], ["O", "18h", 0.1474, 0.8526, 0.9382]], "relaxed_in": "r²SCAN", "starting_structure": "a guess, made by putting other elements into another crystal's structure, and relaxing or resizing it with learned potentials"}, "ground_state": {"method": "r²SCAN", "program": "dft", "energy_above_hull_meV_per_atom": 0, "magnetic_order": "none"}, "notes_on_the_results": {"notes": ["Without the coupling, neither edge is a threefold level that lies clear of the other bands, so no split-off energy is given."]}, "run_times": {"this_property": ["r²SCAN+SOC single point with band energies (18 atoms, 50 k-points, with a search for the band edges over many further k-points): 15 s on 16 vCPUs (AMD EPYC)."]}}